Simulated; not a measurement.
{"formula": "BiSnBS4", "space_group": "P2_1", "property": "spin–orbit splittings at the band edges", "method": {"name": "r²SCAN with spin–orbit coupling", "program": "dft", "known_error": "In our tests on 11 semiconductors with no atom heavier than tellurium, r²SCAN's split-off energies were typically 5% under the measured ones (in Carrier and Wei, arXiv:cond-mat/0403409), while its gaps are usually too narrow, and its spin splittings have had only one test against measurement (Sakano et al., arXiv:1205.3005)."}, "notes": ["The bands, and so the gap, were made self-consistent with spin–orbit coupling, with no atom moved.", "Coordinates of k are in the reciprocal axes of the conventional cell.", "The remaining notes are on the crystal's structure and ground state.", "Without spin–orbit coupling, the gap in r²SCAN+rVV10 of a compound of Pb, Bi or Po can be far wider than the real one, as it is in PbTe and Bi₂Te₃.", "With spin–orbit coupling a gap in r²SCAN+rVV10 is usually too narrow, so it needn't be nearer the real one than the gap without."], "values": {"r²SCAN_gap_without_the_coupling_eV": 1.69, "r²SCAN_gap_with_the_coupling_eV": 1.5, "valence_top_at": "near k = (0.48, 0, −0.36)", "conduction_bottom_at": "near k = (0.33, 0, −0.29)", "valence_spin_splitting_meV": 5, "conduction_spin_splitting_meV": 34}, "structure": {"cell": {"a": 5.979, "b": 6.267, "c": 9.124, "beta": 107.63}, "sites": [["Bi", "2a", 0.1919, 0, 0.355], ["Sn", "2a", 0.2301, 0.0724, 0.9426], ["B", "2a", 0.3468, 0.4963, 0.3032], ["S", "2a", 0.0651, 0.4929, 0.3398], ["S", "2a", 0.0967, 0.4801, 0.9218], ["S", "2a", 0.4931, 0.251, 0.2826], ["S", "2a", 0.5035, 0.7403, 0.2988]], "relaxed_in": "r²SCAN+rVV10", "starting_structure": "a guess, made by putting other elements into another crystal's structure, and relaxing or resizing it with learned potentials"}, "ground_state": {"method": "r²SCAN+rVV10", "program": "dft", "energy_above_hull_meV_per_atom": 0, "magnetic_order": "none"}, "notes_on_the_results": {"notes": ["Without the coupling, neither edge is a threefold level that lies clear of the other bands, so no split-off energy is given.", "Spins at the valence edge: the band's two branches lie 4.7 meV apart. The edge lies 0.093 Å⁻¹ from the zone-boundary point k = (0.5, 0, −0.5), where time reversal makes them meet, and 5.5 meV higher than the band there. That is more than the splitting, so the edge has been moved by something else, and no linear coefficient describes it.", "Spins at the conduction edge: the band's two branches lie 34 meV apart. The edge lies 0.199 Å⁻¹ from the zone-boundary point k = (0.5, 0, −0.5), where time reversal makes them meet, and 47 meV lower than the band there. That is more than the splitting, so the edge has been moved by something else, and no linear coefficient describes it. Close to that point the band's branches part by 2αk, with α of 0.34 eV Å along [0 1 0], 0.20 roughly along [2 0 3], and 0.10 at right angles to both, which doesn't count as the edge's."]}, "run_times": {"this_property": ["r²SCAN single point, 2 runs (14 atoms): 10 s (30 k-points) and 26 s (120 k-points) on 4 vCPUs (AMD EPYC).", "r²SCAN single point with band energies (14 atoms, 30 k-points, bands at 100 k-points): 16 s on 16 vCPUs (AMD EPYC).", "r²SCAN single point with band energies, 2 runs (14 atoms, 30 k-points): 22 s (bands at 35 k-points) and 26 s (bands at 40 k-points) on 4 vCPUs (AMD EPYC).", "r²SCAN+SOC single point with band energies (14 atoms, 30 k-points, with a search for the band edges over many further k-points): 59 s on 16 vCPUs (AMD EPYC).", "Together these used 26 vCPU-minutes."]}}